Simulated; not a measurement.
{"formula": "La2IrAu", "space_group": "R-3m", "property": "plasma frequency and Fermi velocity", "method": {"name": "r²SCAN", "program": "The DFT code and BoltzTraP2 26.3.1", "known_error": "In our tests on 28 metals, its plasma frequencies missed the measured ones by 13% in the median and were mostly too high, most of all in the magnets Fe and FeSn, at 1.7 and 2.6 times the measured."}, "notes": ["BoltzTraP2 interpolated the bands from 3818 irreducible k-points. The sums over the Fermi surface are at 300 K, without spin–orbit coupling. The plasma frequency is Drude's, unscreened. All electrons are taken to have one mean free path λ, which isn't calculated. Correlations that make electrons heavier are left out."], "values": {"plasma_frequency_eV": 3.36, "rms_fermi_velocity_1e5_m_per_s": 5.5, "resistivity_times_mean_free_path_1e-16_ohm_m2": 26.0, "lowest_plasma_frequency_eV": 3.17, "highest_plasma_frequency_eV": 3.71, "resistivity_times_mean_free_path_along_best_axis_1e-16_ohm_m2": 21.0, "resistivity_times_mean_free_path_along_worst_axis_1e-16_ohm_m2": 29.6}, "structure": {"cell": {"a": 4.24, "c": 21.576}, "sites": [["La", "6c", 0, 0, 0.261], ["Ir", "3a", 0, 0, 0], ["Au", "3b", 0, 0, 0.5]], "relaxed_in": "r²SCAN", "starting_structure": "a calculated one from the Alexandria database"}, "ground_state": {"method": "r²SCAN", "program": "dft", "energy_above_hull_meV_per_atom": 39, "magnetic_order": "none"}, "notes_on_the_results": {"notes": ["The plasma frequency is 3.17 eV in the ab plane and 3.71 along c, with a root mean square of 3.36. On their own k-mesh, these sums have 0.40 states per eV and atom at the Fermi level.", "The resistivity times λ is 29.6 × 10⁻¹⁶ Ω m² in the ab plane and 21.0 along c, with a harmonic mean of 26.0.", "The remaining notes are on the crystal's structure and ground state.", "The crystal lies 39 meV per atom above another structure of this formula, one from our own calculations in space group C2/m."]}, "run_times": {"this_property": ["r²SCAN single point with band energies, 6 runs (4 atoms, 500 k-points): from 13 s (bands at 98 k-points) to 21 s (bands at 320 k-points) on 4 vCPUs (AMD EPYC), summing to 1.7 min.", "r²SCAN single point with band energies, 4 runs (4 atoms, 500 k-points): from 9 s (bands at 1,404 k-points) to 17 s (bands at 1,909 k-points) on 16 vCPUs (AMD EPYC), summing to 50 s.", "BoltzTraP2, band interpolation and Boltzmann transport, 4 runs (4 atoms, 2 bands): from 4 s (98 irreducible k-points) to 14 s (1,404 irreducible k-points) on 4 vCPUs (AMD EPYC), summing to 29 s.", "BoltzTraP2, band interpolation and Boltzmann transport (4 atoms, 2 bands, 3,818 irreducible k-points): 48 s on 32 vCPUs (Intel Xeon).", "Together these used 48 vCPU-minutes."]}}